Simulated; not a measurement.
{"formula": "Sr6Pd3Zn", "space_group": "P2_1/m", "property": "orbital make-up of the electronic states", "method": {"name": "r²SCAN, with Löwdin's projections of the states", "program": "our DFT code", "known_error": "In our tests on 61 crystals, our DFT code and VASP agreed within 0.05 eV on a centre and 1 point on a share nine times in ten, but another choice of orbitals often changes a share by 10 to 60% of itself, and typically moves a centre by 0.1 eV, or by 0.3 for an early metal's d and 0.7 for a metal's p."}, "notes": ["Our DFT code projects the states on free atoms' orbitals, made orthogonal by Löwdin's method, and our own script averages over energy, so counts and shares are approximate.", "A shell's centre is the mean energy of the middle 80% of its filled states, over all its element's atoms, and its marks are the means around their 10% and 90% points. Its count includes its share of the bonds, so a formally empty shell has one too.", "In our tests against measurement (in arXiv:1505.05245 and arXiv:2007.11150), r²SCAN put the d states of Zn and Cd 1.6 to 3.2 eV too high.", "Energies are from the Fermi level, and states are counted down to −12 eV, or −17 for Zn 3d. A shell may have gaps between its marks, so its centre is a mean and needn't be a level. Weight in a distant band can pull a mark far out, and the centre too.", "Densities of states are of both spins, and are converged to about 5%, except beside narrow peaks and in dips. Those at the Fermi level are averaged over about 0.1 eV, so beside a steep edge they take in its tail.", "The rest of the states lies in shells that aren't named, such as most elements' outer s, or in no orbital, as between the atoms. Most metals' empty p shells aren't projected on, so their neighbours' counts and shares take in part of that weight.", "The empty d shell of Sr is projected on for the shares, and not for the counts.", "The d shell of Sr is wide enough to take in part of the neighbours' states, so its weight at the Fermi level can be too high."], "values": {"filled_shells": {"Pd 4d": {"electrons_per_atom": 9.7, "centre_eV": -2.82, "lower_mark_eV": -3.2, "upper_mark_eV": -2.2}, "Zn 3d": {"electrons_per_atom": 10.0, "centre_eV": -7.46, "lower_mark_eV": -7.5, "upper_mark_eV": -7.4}}, "states_at_the_fermi_level_per_eV_per_atom": 0.51, "mean_states_per_eV_per_atom_in_ranges_from_the_fermi_level": {"−1.5 to 0 eV": 0.44, "−0.3 to 0 eV": 0.47, "0 to 0.3 eV": 0.66, "0 to 1.5 eV": 0.86}, "shares_at_the_fermi_level_percent": {"Sr 4d": 60, "Pd 4d": 4, "the rest": 35}, "states_at_the_fermi_level_per_eV_per_atom_of_its_element": {"Sr 4d": 0.51, "Pd 4d": 0.074, "Zn 3d": 0.004}}, "structure": {"cell": {"a": 11.066, "b": 4.379, "c": 15.32, "beta": 110.46}, "sites": [["Sr", "2e", 0.0135, 0.25, 0.1134], ["Sr", "2e", 0.2458, 0.25, 0.819], ["Sr", "2e", 0.3314, 0.25, 0.5908], ["Sr", "2e", 0.3507, 0.25, 0.3313], ["Sr", "2e", 0.6344, 0.25, 0.917], ["Sr", "2e", 0.9392, 0.25, 0.5948], ["Pd", "2e", 0.1735, 0.25, 0.9901], ["Pd", "2e", 0.5879, 0.25, 0.5239], ["Pd", "2e", 0.8272, 0.25, 0.3415], ["Zn", "2e", 0.5852, 0.25, 0.2382]], "relaxed_in": "r²SCAN", "starting_structure": "a calculated one from the Alexandria database"}, "ground_state": {"method": "r²SCAN", "program": "our DFT code", "energy_above_hull_meV_per_atom": 68, "magnetic_order": "none"}, "notes_on_the_results": {"notes": ["Within 1.5 eV of the Fermi level the density of states, per eV and atom and averaged over about 0.1 eV, is highest (1.16) at +1.40 eV. Within 1.5 eV of the Fermi level it is lowest (0.25) at −1.45 eV."]}, "run_times": {"this_property": ["Our DFT code, r²SCAN single point with density of states, 2 runs (20 atoms, 96 k-points, 525-point k-mesh for the density of states): 2.6 to 3.6 min each on 16 vCPUs (Intel Xeon).", "Of these, the runs added for the analysis of the shells (methods run: r²SCAN) used 41 vCPU-minutes.", "Of these, the runs added for the analysis of the Fermi level (methods run: r²SCAN) used 58 vCPU-minutes.", "A calculation may also rest on runs that weren't added for it."]}}